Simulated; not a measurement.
{"series": "Core levels of the products of the adsorption of F2 on α-cristobalite SiO₂(101)", "what_changes": "how the surface is ended", "about": "These values are gathered from the members' own records, and the series may have further members that aren't given here. A pair of members is compared in the methods that have both. The methods disagree on it if two put it in opposite orders, each by more than any stated margin, and it's otherwise too close to tell if one is within that margin. Signs are counted likewise. A percentage is null where the mean size is within the margin. Agreement between methods doesn't show that they're right.", "quantities": [{"quantity": "F 1s binding energy from the clean face's vacuum level, in eV", "methods_and_checks": ["Plane-wave PAW DFT in VASP 6.6.1, as the difference of total energies with and without a core hole, corrected on a surface for the hole's periodic images. Each functional takes the same structure, which r²SCAN+rVV10 in our DFT code relaxed, mostly from a learned potential's proposal. Each element's binding energies are tied to one measured line, so the functionals' agreement on their size shows little, and it's their changes between members that test them. The runs have a frozen core, and on our test molecules r²SCAN's 2p shifts of Al, Si, P and S were on average 6 to 7% larger than all-electron PySCF's, by up to 0.6 eV, and some metals' were off by as large a share or more. A small shift whose initial- and final-state parts nearly cancel can be off by a larger one. A member with unlike atoms of an element gives the sort that its note names. Unless the quantity names an element, that atom can be of another element from one member to the next, as the one that binds comes first. Outside metals each face has its own zero, its vacuum level, so a change of binding energy between faces includes that of their potentials, and spectra wouldn't show it as it stands. Members can differ in their site and coverage, and their own records have the known errors."], "members": [{"member": "α-cristobalite SiO₂(101) with 4.9 Si–CH₃ per nm²", "note": "1s of F, bonded to Si of the surface; its sort is unchecked against measurements", "r²SCAN": 691.68, "HSE06": 691.6, "PBEsol": 691.58}, {"member": "α-cristobalite SiO₂(101) with 4.9 single silanols per nm²", "note": "1s of F, bonded to Si of the surface; its sort is unchecked against measurements", "r²SCAN": 692.44, "HSE06": 692.4, "PBEsol": 692.36}, {"member": "α-cristobalite SiO₂(101) with 2.4 OSiMe₃ and 2.4 OH per nm²", "note": "1s of F, bonded to Si of the surface; its sort is unchecked against measurements", "r²SCAN": 691.26, "HSE06": 691.18, "PBEsol": 691.19}], "agreement": {"margin": 0.1, "all methods": {"on_each_member's_sign": {"agree": 3, "disagree": 0}, "on_each_pair's_order": {"agree": 3, "disagree": 0}}, "HSE06 against r²SCAN": {"on_each_member's_sign": {"agree": 3, "disagree": 0}, "on_each_pair's_order": {"agree": 3, "disagree": 0}, "mean_difference": -0.0667, "mean_absolute_difference_as_percent_of_the_mean_size": 0.0, "mean_absolute_difference_in_changes_between_members_as_percent_of_their_mean_size": 3.4}, "PBEsol against r²SCAN": {"on_each_member's_sign": {"agree": 3, "disagree": 0}, "on_each_pair's_order": {"agree": 3, "disagree": 0}, "mean_difference": -0.0833, "mean_absolute_difference_as_percent_of_the_mean_size": 0.0, "mean_absolute_difference_in_changes_between_members_as_percent_of_their_mean_size": 2.5}}}, {"quantity": "shift from free F2's F bonded to F, in eV", "methods_and_checks": ["Plane-wave PAW DFT in VASP 6.6.1, as the difference of total energies with and without a core hole, corrected on a surface for the hole's periodic images. Each functional takes the same structure, which r²SCAN+rVV10 in our DFT code relaxed, mostly from a learned potential's proposal. Each element's binding energies are tied to one measured line, so the functionals' agreement on their size shows little, and it's their changes between members that test them. The runs have a frozen core, and on our test molecules r²SCAN's 2p shifts of Al, Si, P and S were on average 6 to 7% larger than all-electron PySCF's, by up to 0.6 eV, and some metals' were off by as large a share or more. A small shift whose initial- and final-state parts nearly cancel can be off by a larger one. A member with unlike atoms of an element gives the sort that its note names. Unless the quantity names an element, that atom can be of another element from one member to the next, as the one that binds comes first. Outside metals each face has its own zero, its vacuum level, so a change of binding energy between faces includes that of their potentials, and spectra wouldn't show it as it stands. Members can differ in their site and coverage, and their own records have the known errors."], "members": [{"member": "α-cristobalite SiO₂(101) with 4.9 Si–CH₃ per nm²", "note": "1s of F, bonded to Si of the surface; counted from free F2's F bonded to F; its sort is unchecked against measurements", "r²SCAN": -5.06, "HSE06": -5.13, "PBEsol": -5.27}, {"member": "α-cristobalite SiO₂(101) with 4.9 single silanols per nm²", "note": "1s of F, bonded to Si of the surface; counted from free F2's F bonded to F; its sort is unchecked against measurements", "r²SCAN": -4.31, "HSE06": -4.34, "PBEsol": -4.48}, {"member": "α-cristobalite SiO₂(101) with 2.4 OSiMe₃ and 2.4 OH per nm²", "note": "1s of F, bonded to Si of the surface; counted from free F2's F bonded to F; its sort is unchecked against measurements", "r²SCAN": -5.49, "HSE06": -5.55, "PBEsol": -5.65}], "agreement": {"margin": 0.1, "all methods": {"on_each_member's_sign": {"agree": 3, "disagree": 0}, "on_each_pair's_order": {"agree": 3, "disagree": 0}}, "HSE06 against r²SCAN": {"on_each_member's_sign": {"agree": 3, "disagree": 0}, "on_each_pair's_order": {"agree": 3, "disagree": 0}, "mean_difference": -0.0533, "mean_absolute_difference_as_percent_of_the_mean_size": 1.1, "mean_absolute_difference_in_changes_between_members_as_percent_of_their_mean_size": 3.4}, "PBEsol against r²SCAN": {"on_each_member's_sign": {"agree": 3, "disagree": 0}, "on_each_pair's_order": {"agree": 3, "disagree": 0}, "mean_difference": -0.18, "mean_absolute_difference_as_percent_of_the_mean_size": 3.6, "mean_absolute_difference_in_changes_between_members_as_percent_of_their_mean_size": 4.2}}}, {"quantity": "shift from the substrate's own line, of a surface atom that the species has changed, in eV", "methods_and_checks": ["Plane-wave PAW DFT in VASP 6.6.1, as the difference of total energies with and without a core hole, corrected on a surface for the hole's periodic images. Each functional takes the same structure, which r²SCAN+rVV10 in our DFT code relaxed, mostly from a learned potential's proposal. Each element's binding energies are tied to one measured line, so the functionals' agreement on their size shows little, and it's their changes between members that test them. The runs have a frozen core, and on our test molecules r²SCAN's 2p shifts of Al, Si, P and S were on average 6 to 7% larger than all-electron PySCF's, by up to 0.6 eV, and some metals' were off by as large a share or more. A small shift whose initial- and final-state parts nearly cancel can be off by a larger one. A member with unlike atoms of an element gives the sort that its note names. Unless the quantity names an element, that atom can be of another element from one member to the next, as the one that binds comes first. Outside metals each face has its own zero, its vacuum level, so a change of binding energy between faces includes that of their potentials, and spectra wouldn't show it as it stands. Members can differ in their site and coverage, and their own records have the known errors."], "members": [{"member": "α-cristobalite SiO₂(101) with 4.9 Si–CH₃ per nm²", "note": "2p3/2 of surface Si bonded to 3 O, and to F of the species; its sort is unchecked against measurements", "r²SCAN": 0.71, "HSE06": 0.73, "PBEsol": 0.68}, {"member": "α-cristobalite SiO₂(101) with 4.9 single silanols per nm²", "note": "2p3/2 of surface Si bonded to 3 O, and to F of the species; its sort is unchecked against measurements", "r²SCAN": 0.42, "HSE06": 0.44, "PBEsol": 0.41}, {"member": "α-cristobalite SiO₂(101) with 2.4 OSiMe₃ and 2.4 OH per nm²", "note": "2p3/2 of surface Si bonded to O and 2 C, and to F of the species; its sort is unchecked against measurements", "r²SCAN": -0.9, "HSE06": -0.88, "PBEsol": -0.78}], "agreement": {"margin": 0.1, "all methods": {"on_each_member's_sign": {"agree": 3, "disagree": 0}, "on_each_pair's_order": {"agree": 3, "disagree": 0}}, "HSE06 against r²SCAN": {"on_each_member's_sign": {"agree": 3, "disagree": 0}, "on_each_pair's_order": {"agree": 3, "disagree": 0}, "mean_difference": 0.02, "mean_absolute_difference_as_percent_of_the_mean_size": 3.0, "mean_absolute_difference_in_changes_between_members_as_percent_of_their_mean_size": 0.0}, "PBEsol against r²SCAN": {"on_each_member's_sign": {"agree": 3, "disagree": 0}, "on_each_pair's_order": {"agree": 3, "disagree": 0}, "mean_difference": 0.0267, "mean_absolute_difference_as_percent_of_the_mean_size": 7.9, "mean_absolute_difference_in_changes_between_members_as_percent_of_their_mean_size": 9.3}}}]}